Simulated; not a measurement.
{"formula": "YPdCuSn", "space_group": "F-43m", "property": "plasma frequency and Fermi velocity", "method": {"name": "r²SCAN", "program": "The DFT code and BoltzTraP2 26.3.1", "known_error": "In our tests on 28 metals, its plasma frequencies missed the measured ones by 13% in the median and were mostly too high, most of all in the magnets Fe and FeSn, at 1.7 and 2.6 times the measured."}, "notes": ["BoltzTraP2 interpolated the bands from 104 irreducible k-points. The sums over the Fermi surface are at 300 K, without spin–orbit coupling. The plasma frequency is Drude's, unscreened. All electrons are taken to have one mean free path λ, which isn't calculated. Correlations that make electrons heavier are left out."], "values": {"plasma_frequency_eV": 4.62, "rms_fermi_velocity_1e5_m_per_s": 6.92, "resistivity_times_mean_free_path_1e-16_ohm_m2": 16.5}, "structure": {"cell": {"a": 6.683}, "sites": [["Y", "4a", 0, 0, 0], ["Pd", "4c", 0.25, 0.25, 0.25], ["Cu", "4d", 0.75, 0.75, 0.75], ["Sn", "4b", 0.5, 0.5, 0.5]], "relaxed_in": "r²SCAN", "starting_structure": "a calculated one from the Open Quantum Materials Database"}, "ground_state": {"method": "r²SCAN", "program": "dft", "energy_above_hull_meV_per_atom": 105, "magnetic_order": "none"}, "notes_on_the_results": {"notes": ["On their own k-mesh, these sums have 0.32 states per eV and atom at the Fermi level."]}, "run_times": {"this_property": ["r²SCAN single point with band energies, 3 runs (4 atoms, 9×9×9 k-mesh): from 7 s (bands at 45 k-points) to 16 s (bands at 320 k-points) on 4 vCPUs (AMD EPYC), summing to 32 s.", "BoltzTraP2, band interpolation and Boltzmann transport, 2 runs (4 atoms, 4 bands): 11 s (45 irreducible k-points) and 13 s (104 irreducible k-points) on 4 vCPUs (AMD EPYC).", "Together these used 3.7 vCPU-minutes."]}}